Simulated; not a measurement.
{"formula": "YbAuIn", "space_group": "P-62m", "property": "a calculation that gave no result", "of": {"calculation": "the vibrations' shifts with pressure"}, "method": {"name": "the vibrations' shifts with pressure, for the crystal as relaxed in r²SCAN", "program": "dft"}, "notes": ["The remaining notes are on the crystal's structure and ground state.", "r²SCAN binds trivalent Yb too weakly, by about 0.6 eV for each Yb atom beyond its usual error, and divalent YbCl₂ by 0.4, in our tests against measurement. It also puts Yb's filled 4f levels too high, which narrows the gap of a compound of divalent Yb or closes it."], "caution": "Some of these results are doubtful; see the notes after them.", "structure": {"cell": {"a": 7.733, "c": 3.998}, "sites": [["Yb", "3f", 0.4061, 0, 0], ["Au", "1a", 0, 0, 0], ["Au", "2d", "1/3", "2/3", 0.5], ["In", "3g", 0.7397, 0, 0.5]], "relaxed_in": "r²SCAN", "starting_structure": "a measured one from the Crystallography Open Database"}, "ground_state": {"method": "r²SCAN", "program": "dft", "energy_above_hull_meV_per_atom": 0, "magnetic_order": "none"}, "notes_on_the_results": {"notes": ["No shifts with pressure are given, since the cell's shape doesn't follow smoothly.", "The remaining notes are on the crystal's structure and ground state.", "Learned potentials relaxed some other structures of this formula and put them higher, and DFT didn't calculate them, so one may still be lower.", "Spin–orbit coupling takes the ground state's density of states at the Fermi level from 0.95 to 1.69 per eV per atom. So large a change may come from a sharp peak, and is then unreliable."]}, "run_times": {"this_calculation": ["r²SCAN relaxation in a fixed cell, 7 runs (9 atoms, 637 k-points): from 10 s to 33 s (both of those: 2 steps) on 16 vCPUs, summing to 2.1 min."]}}